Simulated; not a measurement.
{"formula": "Sc6MoO12", "space_group": "R-3", "property": "band gap", "method": {"name": "HSE06, without phonons or spin–orbit coupling, but for the values that name the coupling", "program": "dft", "known_error": "In our tests on 25 oxides of early transition metals to which it gave 2 to 4 eV, HSE06 missed the measured gap, mostly an edge of absorption, by 0.4 eV on average, and was usually too wide."}, "notes": ["HSE06's band edges were sought on its k-mesh, at points where the ground state's bands lie at or near their edges, and where its own levels pointed to a narrower gap. So a place that symmetry doesn't fix is usually taken from those bands, and is only rough.", "Coordinates of k are in the reciprocal axes of the conventional cell."], "structure": {"cell": {"a": 9.228, "c": 8.729}, "sites": [["Sc", "18f", 0.0336, 0.2504, 0.6391], ["Mo", "3a", 0, 0, 0], ["O", "18f", 0.0251, 0.185, 0.8798], ["O", "18f", 0.0245, 0.217, 0.3946]], "relaxed_in": "r²SCAN", "starting_structure": "a calculated one from the Alexandria database"}, "values": {"band_gap_eV": 3.8, "gap_type": "indirect", "valence_top_at": "Γ", "conduction_bottom_at": "near k = (0, 0, 1)", "least_direct_gap_eV": 3.93, "least_direct_gap_at": "Γ", "band_gap_with_spin_orbit_eV": 3.79}, "ground_state": {"method": "r²SCAN", "program": "dft", "energy_above_hull_meV_per_atom": 9, "band_gap_eV": 2.81, "magnetic_order": "none"}, "notes_on_the_results": {"notes": ["The gap with spin–orbit coupling is HSE06's, less the 0.01 eV that the coupling takes from the gap in r²SCAN on this structure."]}, "run_times": {"this_property": ["HSE06 single point with band energies (19 atoms, 54 k-points, bands at 6 k-points): 84 s on 16 vCPUs (AMD EPYC).", "r²SCAN+SOC single point with band energies (19 atoms, 54 k-points, with a search for the band edges): 97 s on 16 vCPUs (AMD EPYC).", "Together these used 48 vCPU-minutes.", "Of these, the runs added for a study of the band edges with spin–orbit coupling used 26 vCPU-minutes."]}}